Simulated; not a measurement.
{"formula": "Al5Si", "space_group": "Cm", "property": "relaxed structure and formation energy", "method": {"name": "r²SCAN", "program": "dft", "known_error": "On alloys and other crystals with few anions or none in our tests, it missed measured formation enthalpies by 0.05 eV per atom and volumes by 1.5% on average. Its competing phases and elements may have used any of our builds. Put on one zero, their energies agreed within 0.13 meV per atom in nine of ten, but about one magnetic run in fifty ended in another state."}, "notes": ["A learned potential took the relaxation's first steps, and DFT finished it. No distortion of lower symmetry was looked for, except any that an order of spins or orbitals brings, so the crystal may be unstable against one.", "The hull is built from a list of measured and predicted phases of these elements, in the same method. Most of those were relaxed by a learned potential and then loosely by DFT, which in a few left the potential's cell as it was.", "The states at the Fermi level are averaged over about 0.1 eV.", "A label such as Al1 counts that element's sites, in the structure's order.", "The formation energy is relative to fcc Al and diamond Si.", "Our list of phases has no other structure of this formula, so none was compared."], "structure": {"cell": {"a": 10.447, "b": 2.82, "c": 6.617, "beta": 106.02}, "sites": [["Al", "2a", 0, 0, 0], ["Al", "2a", 0.0498, 0, 0.6126], ["Al", "2a", 0.327, 0, 0.6736], ["Al", "2a", 0.3828, 0, 0.2686], ["Al", "2a", 0.664, 0, 0.3332], ["Si", "2a", 0.7171, 0, 0.9432]], "relaxed_in": "r²SCAN", "before_relaxation": {"source": "a calculated one from the Alexandria database", "space_group": "Cm", "cell": {"a": 10.505, "b": 2.862, "c": 6.723, "beta": 105.72}, "sites": [["Al", "2a", 0, 0, 0], ["Al", "2a", 0.0516, 0, 0.613], ["Al", "2a", 0.3289, 0, 0.67], ["Al", "2a", 0.3867, 0, 0.2749], ["Al", "2a", 0.6643, 0, 0.3331], ["Si", "2a", 0.7205, 0, 0.9463]]}}, "values": {"formation_energy_eV_per_atom": 0.132, "energy_above_hull_meV_per_atom": 132, "cohesive_energy_eV_per_atom": 3.64, "band_gap_eV": 0.0, "states_at_fermi_level_per_eV_per_atom": 0.39, "unenhanced_sommerfeld_coefficient_mJ_per_K2_per_mol_of_atoms": 0.91, "density_g_per_cm3": 2.89, "volume_Å3_per_atom": 15.61, "magnetic_order": "none", "dimensions_of_bonding": 3, "is_polar": true, "nearest_neighbours_Å": {"Al–Al": 2.75, "Al–Si": 2.75}, "neighbours": {"Al1": "9 Al at 2.75 to 2.82 Å and 3 Si (2 at 2.78 and 1 at 2.87 Å) [anticuboctahedron]", "Al2": "10 Al at 2.75 to 2.84 Å and 2 Si at 2.78 Å [anticuboctahedron]", "Al3": "2 Si at 2.76 Å and 10 Al at 2.79 to 2.90 Å [anticuboctahedron]", "Al4": "2 Si at 2.75 Å and 10 Al at 2.80 to 2.90 Å [anticuboctahedron]", "Al5": "11 Al at 2.77 to 2.85 Å and 1 Si at 2.79 Å [anticuboctahedron]", "Si": "10 Al at 2.75 to 2.87 Å and 2 Si at 2.82 Å [anticuboctahedron]"}, "lowest_mixture_of_other_formulas": [{"formula": "Al", "share_of_atoms": 0.833}, {"formula": "Si", "share_of_atoms": 0.167}], "energy_above_that_mixture_meV_per_atom": 132}, "notes_on_the_results": {"notes": ["No moments survive from a start with parallel spins."]}, "run_times": {"relaxation_and_ground_state": ["The learned potential PET-MAD, first guess at the structure, which DFT may not use (6 atoms): 16 s on 4 vCPUs (AMD EPYC).", "r²SCAN single point, 4 runs (6 atoms): from 8 s (400 k-points, light settings) to 15 s (972 k-points) on 4 vCPUs (AMD EPYC), summing to 45 s.", "r²SCAN relaxation, 2 runs (6 atoms, 9 steps): 11 s (480 k-points) and 17 s (972 k-points) on 16 vCPUs (AMD EPYC).", "r²SCAN single point with band energies (6 atoms, 480 k-points, bands at 614 k-points): 9 s on 16 vCPUs (AMD EPYC).", "Together these used 14 vCPU-minutes."]}}